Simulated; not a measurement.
{"formula": "Mg3SeS2", "space_group": "Immm", "property": "relaxed structure and formation energy", "method": {"name": "r²SCAN", "program": "dft", "known_error": "On compounds other than oxides and halides in our tests, it missed measured formation enthalpies by 0.06 eV per atom and volumes by 1.6% on average. Its competing phases and elements may have used any of our builds. Put on one zero, their energies agreed within 0.13 meV per atom in nine of ten, but about one magnetic run in fifty ended in another state."}, "notes": ["A learned potential took the relaxation's first steps, and DFT finished it. No distortion of lower symmetry was looked for, except any that an order of spins or orbitals brings, so the crystal may be unstable against one.", "The hull is built from a list of measured and predicted phases of these elements, in the same method. Most of those were relaxed by a learned potential and then loosely by DFT, which in a few left the potential's cell as it was.", "A label such as Mg1 counts that element's sites, in the structure's order.", "The formation energy is relative to hcp Mg, trigonal Se and orthorhombic S₈.", "The gap in r²SCAN is typically 20 to 30% too narrow, by our tests."], "values": {"formation_energy_eV_per_atom": -1.594, "energy_above_hull_meV_per_atom": 15, "cohesive_energy_eV_per_atom": 3.86, "band_gap_eV": 2.97, "gap_is_direct": true, "least_direct_gap_eV": 2.97, "density_g_per_cm3": 3.22, "volume_Å3_per_atom": 18.57, "magnetic_order": "none", "dimensions_of_bonding": 3, "is_polar": false, "nearest_neighbours_Å": {"Mg–S": 2.59, "Mg–Se": 2.65}, "neighbours": {"Mg1": "4 S at 2.65 Å and 2 Se at 2.65 Å [MgS₄Se₂ octahedron]", "Mg2": "4 S (2 at 2.59 and 2 at 2.65 Å) and 2 Se at 2.71 Å [MgS₄Se₂ octahedron]", "Se": "6 Mg (2 at 2.65 and 4 at 2.71 Å)", "S": "6 Mg (2 at 2.59 and 4 at 2.65 Å)"}, "shortest_distances_of_other_pairs_Å": {"Mg–Mg": 3.66}, "lowest_mixture_of_other_formulas": [{"formula": "MgS", "space_group": "Fm-3m", "share_of_atoms": 0.667, "formation_energy_eV_per_atom": -1.677, "structure_is_from": "the Materials Project"}, {"formula": "MgSe", "space_group": "P6_3mc", "share_of_atoms": 0.333, "formation_energy_eV_per_atom": -1.473, "structure_is_from": "the Materials Project"}], "energy_above_that_mixture_meV_per_atom": 15}, "structure": {"cell": {"a": 3.74, "b": 5.302, "c": 11.236}, "sites": [["Mg", "2a", 0, 0, 0], ["Mg", "4i", 0, 0, 0.3254], ["Se", "2d", 0.5, 0, 0.5], ["S", "4j", 0.5, 0, 0.1665]], "relaxed_in": "r²SCAN", "before_relaxation": {"source": "a calculated one from the Alexandria database", "space_group": "Immm", "cell": {"a": 3.758, "b": 5.331, "c": 11.295}, "sites": [["Mg", "2a", 0, 0, 0], ["Mg", "4i", 0, 0, 0.3248], ["Se", "2d", 0.5, 0, 0.5], ["S", "4j", 0.5, 0, 0.1663]]}}, "notes_on_the_results": {"notes": ["Through its 2 Se and 4 S, each Mg shares edges with 12 Mg, and corners with 6 Mg (Mg–S/Se–Mg 176 to 180°).", "The MgSe in the mixture lies 11 meV per atom below a measured form, which is in space group Fm-3m (COD 9008673).", "Another structure of this formula, one from Alexandria in space group Cc, lies 12 meV per atom above the crystal.", "No moments survive from a start with parallel spins.", "The band gap is direct, at the zone-boundary point k = (0, 0, 1). The conduction bands are as low at the zone-boundary point k = (0.5, 0, 0.5), to within 0.01 eV. Here k is in the reciprocal axes of the conventional cell."]}, "run_times": {"relaxation_and_ground_state": ["The learned potential PET-MAD, first guess at the structure, which DFT may not use (6 atoms): 11 s on 4 vCPUs (Intel Xeon).", "r²SCAN single point, 2 runs (6 atoms): 5 s (72 k-points, spin-polarised) and 5 s (320 k-points) on 4 vCPUs (AMD EPYC).", "r²SCAN relaxation (6 atoms, 72 k-points, 4 steps): 5 s on 4 vCPUs (AMD EPYC).", "r²SCAN single point with band energies, 2 runs (6 atoms, 72 k-points): 5 s (bands at 108 k-points) and 5 s (bands at 20 k-points) on 4 vCPUs (AMD EPYC).", "Together these used 2.4 vCPU-minutes."]}}